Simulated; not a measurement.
{"material": "amorphous Zn₅₆Sn₃₄W₁₀ oxide", "nominal_atomic_percent": {"O": 60.63, "Sn": 13.39, "W": 3.94, "Zn": 22.05}, "how_its_cells_were_made": "The learned potential PET-MAD-S 1.6 cooled 6 melts of about 100 atoms (starting temperature 3300 to 3600 K) at 73 to 78 K/ps, with its pressure corrected to DFT's, to 45% of their starting temperature, and then to 300 K in a few ps. VASP, in r²SCAN+rVV10 without spin, then relaxed each glass's atoms and volume at 0 K. Springs kept the hot anions from pairing. So fast a quench leaves more disorder than a real glass has, and the composition may really crystallise or unmix.", "cell": "Number 1 of 6. One cell's values scatter about the glass's.", "atoms_in_the_cell": {"O": 60, "Sn": 13, "W": 4, "Zn": 22}, "structure": {"method": "A learned potential's quench, last relaxed in r²SCAN+rVV10 by our DFT code.", "cubic_cell_side_angstrom": 10.754, "positions_angstrom": {"O": [[7.86, 8.86, 4.44], [2.66, 10.65, 5.0], [10.21, 7.76, 8.88], [3.53, 6.32, 5.16], [4.36, 8.95, 0.02], [2.41, 8.32, 7.78], [3.79, 3.8, 8.33], [6.34, 4.51, 9.08], [1.79, 9.68, 10.04], [7.49, 7.04, 8.29], [5.67, 7.27, 3.34], [8.06, 7.42, 0.1], [10.05, 10.57, 4.52], [0.24, 4.39, 5.08], [5.63, 1.77, 8.69], [9.29, 6.6, 4.91], [4.25, 3.03, 5.52], [10.75, 5.8, 2.56], [1.52, 7.43, 0.45], [1.17, 8.01, 5.19], [7.01, 9.46, 1.85], [2.96, 5.38, 2.39], [3.16, 8.05, 3.01], [6.93, 9.39, 9.71], [7.64, 0.58, 5.97], [10.1, 8.46, 2.22], [8.05, 0.81, 3.0], [6.78, 1.23, 0.7], [0.55, 10.6, 7.21], [1.47, 3.45, 0.98], [1.14, 5.41, 7.52], [5.67, 2.31, 3.13], [9.51, 9.75, 10.26], [10.38, 5.29, 10.7], [8.24, 2.04, 9.34], [10.53, 2.4, 3.39], [3.64, 1.0, 7.22], [7.8, 3.87, 0.63], [2.46, 2.33, 3.05], [4.39, 6.87, 8.88], [8.02, 5.89, 2.76], [0.94, 0.29, 1.74], [6.25, 7.75, 5.97], [7.01, 5.17, 5.6], [4.1, 0.2, 1.85], [9.23, 4.56, 8.22], [1.69, 2.46, 6.6], [6.35, 2.88, 6.61], [2.65, 1.48, 9.76], [8.5, 9.44, 7.59], [5.45, 6.35, 0.68], [9.52, 2.25, 6.48], [9.96, 2.26, 0.88], [5.36, 10.32, 4.18], [0.43, 2.96, 8.94], [4.86, 3.6, 0.47], [5.17, 9.64, 7.26], [8.11, 3.35, 3.85], [5.22, 4.78, 3.28], [2.65, 5.25, 10.22]], "Sn": [[9.58, 3.48, 10.04], [0.18, 3.69, 6.94], [9.5, 4.84, 3.96], [4.64, 5.19, 9.91], [5.99, 0.44, 2.46], [8.88, 9.77, 3.05], [6.47, 9.76, 5.74], [2.9, 7.98, 9.79], [6.11, 3.56, 4.67], [1.42, 5.52, 1.08], [6.45, 2.79, 10.22], [7.32, 6.9, 4.54], [6.19, 8.24, 0.49]], "W": [[3.98, 6.54, 3.48], [4.55, 2.49, 7.36], [0.87, 2.04, 2.06], [8.45, 8.39, 9.05]], "Zn": [[8.27, 2.47, 1.96], [4.07, 3.31, 2.33], [0.69, 9.21, 8.45], [1.58, 1.22, 8.17], [0.1, 7.4, 3.83], [3.3, 0.11, 0.11], [3.35, 9.81, 6.69], [7.83, 1.96, 7.42], [9.27, 6.62, 1.31], [2.23, 3.33, 9.78], [9.05, 1.67, 4.65], [0.38, 9.3, 0.63], [1.89, 6.78, 6.44], [10.66, 5.93, 8.84], [0.93, 9.89, 5.28], [6.55, 5.12, 1.73], [2.57, 1.92, 5.0], [3.5, 9.95, 3.42], [7.47, 5.15, 7.56], [9.5, 0.05, 6.58], [8.12, 0.25, 10.43], [5.56, 7.8, 7.74]]}}, "density": {"method": "The volume that VASP's r²SCAN+rVV10 gave after the learned potential's quench.", "known_error": "It was 4% from the measured density (root mean square) in 45 oxide glasses and dense films.", "g_per_cm3": 6.25}, "thermal_conductivity": {"method": "Calculated by the harmonic theory of Allen and Feldman, in r²SCAN+rVV10 without spin, by our plane-wave PAW DFT code. That relaxed the cell's atoms again at its volume, to 0.003 eV/Å, and found its force constants by perturbation theory, at 500 eV and Γ. They were interpolated to 4×4×4 wavevectors, with the long-ranged forces of the Born charges. A mode's diffusivity sums its couplings to the others by the heat flux, and we gave that sum's delta function a Gaussian's standard deviation of 0.99 meV, which is four spacings of the lower half of the modes. The modes have Bose–Einstein statistics, and the structure is frozen at every temperature. Anharmonicity, the long free paths of sound waves, any electrons' heat and a film's interfaces are left out.", "known_error": "It usually reads low, and it failed its check on films. For about 55 bulk oxide glasses at room temperature, it gave a median 0.8 of the measured value, and 0.65 to 1.1 for eight in ten. About a quarter of those were measured as diffusivities, which we multiplied by our own heat capacities. For 19 oxide and nitride films the median was 0.8 too, but that range was 0.5 to 1.6, and it predicted the changes between one laboratory's films no better than assuming none. In–Zn and In–Ga–Zn oxides read 0.45 to 0.75, and no oxide of Hf or Zr could be checked. Other temperatures are nearly unchecked, and the cold values can be much lower still, as Si₃N₄'s was at 100 K.", "at_300_k_w_per_m_k": 0.733, "along_x_y_and_z_at_300_k_w_per_m_k": [0.732, 0.719, 0.747], "by_temperature_w_per_m_k": {"100 K": 0.423, "150 K": 0.551, "200 K": 0.636, "250 K": 0.693, "300 K": 0.733, "400 K": 0.781, "500 K": 0.808, "600 K": 0.823}}, "dielectric_response": {"method": "Perturbation theory in r²SCAN+rVV10 by our DFT code, on a shifted 2×2×2 mesh, with the ions' part from the harmonic modes at Γ. One soft mode can dominate that part in a cell.", "known_error": "These weren't themselves checked against measurements. In 356 oxide cells both constants were a median 2% above those of a method in VASP, whose static constant erred by about 25% against measured oxides. That one was 1.6 to 1.8 times too high for five of nine films with much La or Zr, and only 0.4 to 0.6 of the four highest measured constants, those of Nb₂O₅, SrTa₂O₆, LaLuO₃ and a bismuth borate.", "electronic_dielectric_constant": 4.21, "static_dielectric_constant": 15.4, "mean_born_charges_e": {"O": -2.06, "Sn": 4.03, "W": 5.49, "Zn": 2.24}}, "run_times": ["r²SCAN+rVV10 relaxation, perturbation theory with a field and Allen–Feldman sums in our DFT code (99 atoms): 563 s on 16 vCPUs (AMD EPYC)."]}